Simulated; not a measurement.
{"formula": "RhPdGe", "space_group": "F-43m", "property": "relaxed structure and formation energy", "method": {"name": "r²SCAN", "program": "dft", "known_error": "On alloys and other crystals with few anions or none in our tests, it missed measured formation enthalpies by 0.05 eV per atom and volumes by 1.5% on average. Its competing phases and elements may have used any of our builds. Put on one zero, their energies agreed within 0.13 meV per atom in nine of ten, but about one magnetic run in fifty ended in another state."}, "notes": ["A learned potential took the relaxation's first steps, and DFT finished it. No distortion of lower symmetry was looked for, except any that an order of spins or orbitals brings, so the crystal may be unstable against one.", "The hull is built from a list of measured and predicted phases of these elements, in the same method. Most of those were relaxed by a learned potential and then loosely by DFT, which in a few left the potential's cell as it was.", "In our tests the cohesive energies of 22 transition metals missed by 0.4 eV per atom on average, and a compound carries its elements' errors in proportion.", "The states at the Fermi level are averaged over about 0.1 eV.", "The formation energy is relative to fcc Rh, fcc Pd (ferromagnetic in r²SCAN, unlike the real metal; the moments lower that metal by about 10 meV per Pd atom) and diamond Ge."], "values": {"formation_energy_eV_per_atom": -0.489, "energy_above_hull_meV_per_atom": 23, "cohesive_energy_eV_per_atom": 4.96, "band_gap_eV": 0.0, "states_at_fermi_level_per_eV_per_atom": 0.42, "unenhanced_sommerfeld_coefficient_mJ_per_K2_per_mol_of_atoms": 0.98, "density_g_per_cm3": 9.88, "volume_Å3_per_atom": 15.8, "magnetic_order": "none", "dimensions_of_bonding": 3, "is_polar": false, "nearest_neighbours_Å": {"Pd–Ge": 2.49, "Rh–Ge": 2.49}, "neighbours": {"Rh": "4 Ge at 2.49 Å and 6 Pd at 2.87 Å", "Pd": "4 Ge at 2.49 Å and 6 Rh at 2.87 Å", "Ge": "4 Rh at 2.49 Å and 4 Pd at 2.49 Å"}, "lowest_mixture_of_other_formulas": [{"formula": "Rh3PdGe2", "space_group": "Pmc2_1", "share_of_atoms": 0.667, "formation_energy_eV_per_atom": -0.482, "structure_is_from": "Alexandria"}, {"formula": "Pd2Ge", "space_group": "P-62m", "share_of_atoms": 0.333, "formation_energy_eV_per_atom": -0.522, "structure_is_from": "the Materials Project"}], "energy_above_that_mixture_meV_per_atom": 6}, "structure": {"cell": {"a": 5.744}, "sites": [["Rh", "4a", 0, 0, 0], ["Pd", "4b", 0.5, 0.5, 0.5], ["Ge", "4c", 0.25, 0.25, 0.25]], "relaxed_in": "r²SCAN", "before_relaxation": {"source": "a calculated one from the Alexandria database", "space_group": "F-43m", "cell": {"a": 5.799}, "sites": [["Rh", "4a", 0, 0, 0], ["Pd", "4b", 0.5, 0.5, 0.5], ["Ge", "4c", 0.25, 0.25, 0.25]]}}, "notes_on_the_results": {"notes": ["The crystal lies 23 meV per atom above another structure of this formula, one built by analogy with a form of MgRhGe, in space group Pnma. That structure has a formation energy of −0.512 eV per atom and 14.6 Å³ per atom, and is listed with 12 atoms in its primitive cell. On its own mesh of k-points, that structure's gap is zero in r²SCAN.", "No lower state came from starting with parallel spins."]}, "run_times": {"relaxation_and_ground_state": ["The learned potential PET-MAD, first guess at the structure, which DFT may not use (3 atoms): 16 s on 4 vCPUs (AMD EPYC).", "r²SCAN single point, 4 runs (3 atoms): from 6 s (9×9×9 k-mesh, light settings) to 10 s (9×9×9 k-mesh, spin-polarised, light settings) on 4 vCPUs (Intel Xeon), summing to 32 s.", "r²SCAN relaxation, 2 runs (3 atoms, 5 steps): 8 s (9×9×9 k-mesh) and 19 s (16×16×16 k-mesh) on 4 vCPUs (Intel Xeon).", "r²SCAN single point with band energies (3 atoms, 1,024 k-points, bands at 145 k-points): 5 s on 4 vCPUs (AMD EPYC).", "Together these used 5.3 vCPU-minutes."]}}